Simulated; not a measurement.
{"formula": "Y3C", "space_group": "R-3m", "property": "a calculation that gave no result", "of": {"calculation": "magnetocrystalline anisotropy", "settings": {"functional": "r2SCAN", "self-consistent": false}}, "method": {"name": "magnetocrystalline anisotropy, for the crystal as relaxed in r²SCAN", "program": "dft"}, "notes": ["The remaining notes are on the crystal's structure and ground state.", "r²SCAN can give a metal moments that are too large, or that the real one lacks, and can choose the wrong order."], "caution": "The crystal's structure or ground state is in some doubt; see the notes after the results.", "structure": {"cell": {"a": 3.604, "c": 27.801}, "sites": [["Y", "3a", 0, 0, 0], ["Y", "6c", 0, 0, 0.2153], ["C", "3b", 0, 0, 0.5]], "relaxed_in": "r²SCAN", "starting_structure": "a calculated one from the Alexandria database"}, "ground_state": {"method": "r²SCAN", "program": "dft", "energy_above_hull_meV_per_atom": 56, "magnetic_order": "ferromagnetic", "kind_of_order_is_decided_in_this_method": false}, "notes_on_the_results": {"notes": ["The anisotropy is not settled, since the spins' response to spin–orbit coupling could not be solved.", "The remaining notes are on the crystal's structure and ground state.", "Another structure of this formula, one from Alexandria in space group Immm, lies 7 meV per atom below the crystal.", "A distortion to a lower symmetry shifts atoms by up to 0.03 Å, which is averaged out in the structure that is given."]}, "run_times": {"this_calculation": ["r²SCAN single point with force-theorem magnetic anisotropy, stopped by an error (16 atoms, 100 k-points, spin-polarised): 1.8 min on 16 vCPUs (AMD EPYC)."]}}